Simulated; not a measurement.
{"formula": "Sr3CoPtO6", "space_group": "C2/c", "property": "electronic permittivity and Born charges", "method": {"name": "HSE06 perturbation theory, with the ions held, on the structure from r²SCAN+U (U = 2.3 eV on Co), in its magnetic order", "program": "dft", "known_error": "In our tests of HSE06 on 15 magnetic insulators, beside four in which it gave no value or didn't finish, the electronic permittivity was typically 6% from the measured one, and no crystal's mean error was much over 10%, except in two compounds of Eu, whose values were 20 and 51% too high."}, "notes": ["The indices and the reflectance, at normal incidence, hold well below the gap and above the vibrations, and the polarisability is by Clausius and Mossotti's relation. A single permittivity is a mean over directions, and the single index and the reflectance follow from the mean electronic permittivity. The principal indices are listed lowest first, and the birefringence is their spread.", "Tensors have x along a and y in the plane of a and b, and a Born tensor is that of the atom at its site's listed position, with a row for each direction of the field. An element's sites are numbered in the structure's order.", "The values leave out spin–orbit coupling.", "The remaining notes are on the crystal's structure and ground state.", "In our tests on oxides, the gap in r²SCAN with a U missed measured ones by 0.5 eV on average, and was about as often too wide as too narrow.", "r²SCAN+U can choose the wrong magnetic order, or give one to a crystal that really has none.", "With a U, an order of the d orbitals can distort a crystal far more than it really does."], "caution": "Some of these results are doubtful; see the notes after them.", "structure": {"cell": {"a": 9.334, "b": 9.603, "c": 6.679, "beta": 92.2}, "sites": [["Sr", "4e", 0, 0.1129, 0.25], ["Sr", "8f", 0.1836, 0.4312, 0.3859], ["Co", "4e", 0, 0.746, 0.25], ["Pt", "4c", 0.25, 0.25, 0], ["O", "8f", 0.0589, 0.3453, 0.0355], ["O", "8f", 0.1269, 0.0873, 0.9058], ["O", "8f", 0.2234, 0.3158, 0.7131]], "relaxed_in": "r²SCAN+U (U = 2.3 eV on Co)", "starting_structure": "a calculated one from the Materials Cloud three-dimensional crystals database, as copied in the data set Massive Atomic Diversity"}, "values": {"electronic_permittivity": 4.19, "refractive_index": 2.05, "principal_refractive_indices": [1.988, 2.024, 2.13], "birefringence": 0.141, "reflectance_below_the_gap": 0.118, "electronic_polarisability_Å3_per_formula_unit": 18.4, "electronic_permittivity_tensor": [[4.38, 0, 0.21], [0, 3.95, 0], [0.21, 0, 4.25]], "born_charges_e": [{"site": "Sr1", "mean": 2.71, "tensor": [[2.86, 0, -0.44], [0, 2.72, 0], [-0.43, 0, 2.55]]}, {"site": "Sr2", "mean": 2.67, "tensor": [[2.36, 0.09, -0.2], [0.16, 2.88, 0.24], [-0.21, 0.27, 2.78]]}, {"site": "Co", "mean": 2.17, "tensor": [[2.78, 0, 0.69], [0, 1.26, 0], [0.68, 0, 2.46]]}, {"site": "Pt", "mean": 2.29, "tensor": [[2.68, -0.06, 0.67], [0.02, 1.95, -0.03], [0.7, 0.06, 2.26]]}, {"site": "O1", "mean": -2.07, "tensor": [[-2.67, 0.56, 0.18], [0.49, -1.71, -0.19], [0.04, -0.23, -1.83]]}, {"site": "O2", "mean": -2.09, "tensor": [[-1.96, -0.54, -0.28], [-0.47, -2.51, -0.23], [-0.37, -0.32, -1.81]]}, {"site": "O3", "mean": -2.09, "tensor": [[-1.89, 0, -0.16], [-0.12, -1.63, 0.51], [0.06, 0.49, -2.77]]}]}, "ground_state": {"method": "r²SCAN+U", "program": "dft", "energy_above_hull_meV_per_atom": 0, "magnetic_order": "ferromagnetic", "kind_of_order_is_decided_in_this_method": false}, "notes_on_the_results": {"notes": ["The field's k-mesh was a little too coarse. So HSE06's response is corrected by half of the change that PBEsol+U shows from that mesh to a converged one, since HSE06's electronic permittivity changed by about that share in our tests. Uncorrected, the mean electronic permittivity is 4.18.", "The structure's stability wasn't tested in HSE06. In r²SCAN+U a vibration at Γ is imaginary, at 71i cm⁻¹.", "The remaining notes are on the crystal's structure and ground state.", "The crystal's relaxation began in space group R-3c with 22 atoms in the primitive cell, and didn't keep that symmetry.", "The magnetic order is undecided, since the lowest states are too close to rank with confidence.", "The gap depends on the order: in r²SCAN+U and on the same k-points, another state, with opposed spins and no net moment, has a gap that is 0.17 eV wider."]}, "run_times": {"this_property": ["HSE06 single point (22 atoms, 16 k-points, spin-polarised): 3.5 min on 16 vCPUs (AMD EPYC).", "HSE06 DFPT permittivity and Born charges with their ground state (22 atoms, 16 k-points, spin-polarised): 43 min on 32 vCPUs (AMD EPYC).", "PBEsol+U single point, 2 runs (22 atoms, 32 k-points, spin-polarised): 20 to 33 s each on 4 vCPUs (AMD EPYC).", "PBEsol+U search for the lowest filling of the orbitals, 2 runs (22 atoms, 12 k-points, spin-polarised, light settings): 10 s to 3.6 min each on 4 vCPUs (AMD EPYC).", "PBEsol+U single point (22 atoms, 128 k-points, spin-polarised): 17 s on 16 vCPUs (AMD EPYC).", "PBEsol+U single point, 2 runs (22 atoms, 16 k-points, spin-polarised, light settings): 12 to 15 s each on 4 vCPUs (AMD EPYC).", "PBEsol+U single point with band energies, 2 runs (22 atoms, 128 k-points, spin-polarised): 20 s (bands at 33 k-points) and 30 s (bands at 76 k-points) on 16 vCPUs (AMD EPYC).", "PBEsol+U DFPT permittivity and Born charges with their ground state, 2 runs (22 atoms, spin-polarised): 2.9 min (16 k-points) and 5.1 min (48 k-points, 6×6×6 k-mesh for the field's response in a reduced basis) on 16 vCPUs (AMD EPYC).", "Together these used 27 vCPU-hours."]}}